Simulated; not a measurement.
{"formula": "MnNi4Sb", "space_group": "C2/m", "property": "electric field gradients and quadrupole couplings", "method": {"name": "r²SCAN", "program": "our DFT code", "known_error": "In our tests on 74 crystals, none a known magnet or with a U, 83 quadrupole couplings lay typically 10% from the measured ones, but small ones can be far off, and in four salts with nearly degenerate d orbitals Fe's Mössbauer splittings were mostly 1.6 to 3 times too large."}, "notes": ["The gradients are for atoms at rest. Vzz is the tensor's principal value of largest size. A coupling is the size of eQVzz/h, for the isotope's tabulated quadrupole moment Q (Stone, IAEA, INDC(NDS)-0833, 2021). A site's number counts its element's sites in the structure's order.", "Spin–orbit coupling is left out, which can move the gradients at and beside Sb. In our tests it moved some heavy elements' by next to nothing, and Bi's in Bi₂Se₃ by over half.", "The gradients are those of the magnetic state, whose order, uneven filling of the orbitals or slight distortion can give a site a gradient or an asymmetry that the structure's symmetry forbids. Where it makes a site's atoms differ, the largest is given. An NQR line leaves out the hyperfine field of that order, which would split it.", "The remaining notes are on the crystal's structure and ground state.", "r²SCAN can give a metal moments that are too large, or that the real one lacks, and can choose the wrong order."], "caution": "Some of these results are doubtful; see the notes after them.", "values": {"sites": {"Mn": {"Vzz_1e21_V_per_m2": 3.46, "asymmetry": 0.56, "isotope": "55Mn", "quadrupole_coupling_size_MHz": 27.6, "highest_NQR_line_MHz": 7.85}, "Ni1": {"Vzz_1e21_V_per_m2": -1.59, "asymmetry": 0.07, "isotope": "61Ni", "quadrupole_coupling_size_MHz": 6.21, "highest_NQR_line_MHz": 3.11}, "Ni2": {"Vzz_1e21_V_per_m2": 2.08, "asymmetry": 0.89, "isotope": "61Ni", "quadrupole_coupling_size_MHz": 8.15, "highest_NQR_line_MHz": 4.58}, "Sb": {"Vzz_1e21_V_per_m2": -4.61, "asymmetry": 0.71, "Vzz_axis": "towards a neighbouring Ni", "isotope": "121Sb", "quadrupole_coupling_size_MHz": 60.6, "highest_NQR_line_MHz": 16.8}}}, "structure": {"cell": {"a": 8.127, "b": 3.558, "c": 5.444, "beta": 108.17}, "sites": [["Mn", "2a", 0, 0, 0], ["Ni", "4i", 0.3307, 0, 0.1528], ["Ni", "4i", 0.3331, 0, 0.682], ["Sb", "2c", 0, 0, 0.5]], "relaxed_in": "r²SCAN", "starting_structure": "a calculated one from the Alexandria database"}, "ground_state": {"method": "r²SCAN", "program": "our DFT code", "energy_above_hull_meV_per_atom": 104, "magnetic_order": "antiferromagnetic"}, "notes_on_the_results": {"notes": ["By Löwdin's projections, Sb's p orbital along the axis of Vzz holds 1.29 electrons, and the two across it 1.23 each on average. These counts move charge from anions to cations, so they compare only between sites with like neighbours, and to about 0.03 electron. In our tests an imbalance of under 0.2 electron followed the gradient poorly.", "The gradient at Ni1 and Ni2 is less sure than the known error says. In our repeats of gradients over 0.3 × 10²¹ V/m² that passed our other checks, our DFT code's and VASP's sizes differed by over a quarter at 17 of 48 sites of Ni and 12 of 44 of Ir, against 4% of all others.", "At Mn, Ni1 and Ni2, a coarser mesh of k-points may change the gradient by up to a quarter, or by 0.04 × 10²¹ V/m² where it is small.", "Where the asymmetry is near 1, Vzz's sign and axis say little."]}, "run_times": {"this_property": ["Our DFT code, r²SCAN single point with electric field gradients, 2 runs (12 atoms, spin-polarised): 66 s (560 k-points) and 2.7 min (1,260 k-points) on 16 vCPUs (AMD EPYC).", "Our DFT code, r²SCAN single point (12 atoms, 560 k-points, spin-polarised): 1.9 min on 16 vCPUs (AMD EPYC).", "Together these used 92 vCPU-minutes."]}}